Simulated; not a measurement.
{"formula": "MnGeO4", "space_group": "Cmmm", "property": "magnetocrystalline anisotropy and orbital moments", "method": {"name": "r²SCAN with spin–orbit coupling, in the projected form, by second variation", "program": "dft", "known_error": "On insulators with first-row d³ or high-spin d⁵ ions in our tests, it missed the measured anisotropy by up to 0.35 meV per magnetic atom. On eight of those in the DFT code, second variation missed by up to 0.13 meV, which was half of that crystal's measured value, and gave the wrong sign for one with a tiny anisotropy. r²SCAN has no unique form for spins that can tilt. On 60 random magnets with small cells, in the DFT code but with older PAW data and coarser k-meshes, the spin–orbit part in its multicollinear form, which we trust less, differed from the projected form's by a median of 21%, and had the other sign for 6. In the projected form, second variation came within 10% of self-consistent runs for 56 of the 58 of those that had both."}, "notes": ["These values belong to the calculated collinear order, which may well not be the real one, and another order would have others.", "The anisotropy is for 0 K, and includes the dipolar energy. We haven't tested the orbital moments against measurements.", "An element's sites are numbered as they come in the structure.", "The remaining notes are on the crystal's structure and ground state.", "In our tests on oxides, the gap in r²SCAN with a U missed measured ones by 0.5 eV on average, and was about as often too wide as too narrow.", "r²SCAN+U can choose the wrong magnetic order, or give one to a crystal that really has none."], "caution": "Some of these results are doubtful; see the notes after them.", "structure": {"cell": {"a": 6.216, "b": 6.245, "c": 2.875}, "sites": [["Mn", "2a", 0, 0, 0], ["Ge", "2c", 0.5, 0, 0.5], ["O", "4g", 0.3064, 0, 0], ["O", "4j", 0, 0.1948, 0.5]], "relaxed_in": "r²SCAN+U (U = 1.7 eV on Mn)", "starting_structure": "a guess, made by putting other elements into another crystal's structure, and relaxing or resizing it with learned potentials"}, "values": {"anisotropy_constant_MJ_per_m3": 0.024, "anisotropy_energy_meV_per_magnetic_atom": 0.0084, "easy_axis": "c", "hard_axis": "a", "direction_is_clear_of_the_known_error": false, "orbital_moments_μB": {"spins along c": {"Mn": -0.015, "O2": 0.002}, "spins along b": {"Mn": -0.016, "O2": 0.002}}}, "ground_state": {"method": "r²SCAN+U", "program": "dft", "energy_above_hull_meV_per_atom": 0, "magnetic_order": "antiferromagnetic"}, "notes_on_the_results": {"notes": ["In the calculated order, spins are parallel out to 2.88 Å, and opposed in all of the Mn–Mn pairs at 4.41 Å and in all at 5.26 Å. The real crystal's pattern can be another.", "Spin–orbit coupling is added to the collinear state by second variation. In r²SCAN the spin moments within atomic spheres are Mn ±2.47, O2 ±0.05 μB. This calculation leaves out the U, so its moments and gap differ from the ground state's. Without spin–orbit coupling, and on a rough k-mesh, the gap is about 1.1 eV.", "The easiest direction comes out as c. Spins along b cost 0.0084 meV per magnetic atom more, and along a, the hardest, 0.0095. The barrier between the first two is K = 0.0241 MJ/m³, to within about 0.0004 from the k-points and their smearing. K is less than semilocal functionals usually miss by in an insulator, so which direction is easier isn't settled.", "In meV per magnetic atom, the energy along b less that along c is made of −0.060 from spin–orbit coupling in second variation and +0.068 from the dipolar fields between the atoms (without a sample's shape). Half the change in each element's spin–orbit energy is Mn −0.063, Ge +0.006, O −0.003. That splits what two elements cause together equally between them, and would add up to the first part if second order were exact.", "Orbital moments are means over a site's atoms, projected on orthogonalised (Löwdin) atomic orbitals, in second variation, and positive where parallel to the atom's spin.", "The dipolar part is summed over the spin density of the run without spin–orbit coupling. It leaves out each atom's field on itself, taking an atom to be all the points that lie nearest to it. With touching spheres as the atoms, it would be +0.062 meV per magnetic atom, in place of +0.068.", "In its projected form, r²SCAN sees the spin density only along the direction that is being tested, so a tilt of the spins away from that direction has no exchange field.", "The finest k-mesh has 864 points, with a smearing of 0.05 eV. The directions are compared by their free energies at that smearing. The PAW data and the cutoff, of 594 eV, are the defaults of the DFT code."]}, "run_times": {"this_property": ["r²SCAN single point (12 atoms, 108 k-points, spin-polarised): 9 s on 4 vCPUs (Intel Xeon).", "NumPy and SciPy, dipolar sum over the spin density: 4 s on 4 vCPUs (Intel Xeon).", "r²SCAN single point with force-theorem magnetic anisotropy, continued from the converged state (12 atoms, 108 k-points, 864-point k-mesh for the non-self-consistent bands, spin-polarised): 1.7 min on 4 vCPUs (Intel Xeon).", "Together these used 7.7 vCPU-minutes."]}}